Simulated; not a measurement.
{"formula": "YPdPt2", "space_group": "P4/mmm", "property": "plasma frequency and Fermi velocity", "method": {"name": "r²SCAN", "program": "The DFT code and BoltzTraP2 26.3.1", "known_error": "In our tests on 28 metals, its plasma frequencies missed the measured ones by 13% in the median and were mostly too high, most of all in the magnets Fe and FeSn, at 1.7 and 2.6 times the measured."}, "notes": ["BoltzTraP2 interpolated the bands from 270 irreducible k-points. The sums over the Fermi surface are at 300 K, without spin–orbit coupling. The plasma frequency is Drude's, unscreened. All electrons are taken to have one mean free path λ, which isn't calculated. Correlations that make electrons heavier are left out."], "structure": {"cell": {"a": 4.066, "c": 4.159}, "sites": [["Y", "1a", 0, 0, 0], ["Pd", "1c", 0.5, 0.5, 0], ["Pt", "2e", 0, 0.5, 0.5]], "relaxed_in": "r²SCAN", "starting_structure": "a calculated one from the Alexandria database"}, "values": {"plasma_frequency_eV": 4.77, "rms_fermi_velocity_1e5_m_per_s": 4.92, "resistivity_times_mean_free_path_1e-16_ohm_m2": 12.2, "lowest_plasma_frequency_eV": 4.28, "highest_plasma_frequency_eV": 4.99, "resistivity_times_mean_free_path_along_best_axis_1e-16_ohm_m2": 11.2, "resistivity_times_mean_free_path_along_worst_axis_1e-16_ohm_m2": 15.0}, "ground_state": {"method": "r²SCAN", "program": "dft", "energy_above_hull_meV_per_atom": 0, "magnetic_order": "none"}, "notes_on_the_results": {"notes": ["The plasma frequency is 4.99 eV in the ab plane and 4.28 along c, with a root mean square of 4.77. On their own k-mesh, these sums have 0.62 states per eV and atom at the Fermi level.", "The resistivity times λ is 11.2 × 10⁻¹⁶ Ω m² in the ab plane and 15.0 along c, with a harmonic mean of 12.2."]}, "run_times": {"this_property": ["r²SCAN single point with band energies, 3 runs (4 atoms, 600 k-points): from 11 s (bands at 270 k-points) to 18 s (bands at 320 k-points) on 4 vCPUs (AMD EPYC), summing to 45 s.", "BoltzTraP2, band interpolation and Boltzmann transport, 2 runs (4 atoms, 5 bands): 10 s (112 irreducible k-points) and 11 s (270 irreducible k-points) on 4 vCPUs (Intel Xeon).", "Together these used 4.4 vCPU-minutes."]}}